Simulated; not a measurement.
{"formula": "WFeGe", "space_group": "F-43m", "property": "orbital make-up of the electronic states", "method": {"name": "r²SCAN, with Löwdin's projections of the states", "program": "our DFT code", "known_error": "In our tests on 61 crystals, our DFT code and VASP agreed within 0.05 eV on a centre and 1 point on a share nine times in ten, but another choice of orbitals often changes a share by 10 to 60% of itself, and typically moves a centre by 0.1 eV, or by 0.3 for an early metal's d and 0.7 for a metal's p."}, "notes": ["Our DFT code projects the states on free atoms' orbitals, made orthogonal by Löwdin's method, and our own script averages over energy, so counts and shares are approximate.", "A shell's centre is the mean energy of the middle 80% of its filled states, over all its element's atoms, and its marks are the means around their 10% and 90% points. Its count includes its share of the bonds, so a formally empty shell has one too.", "Energies are from the valence-band top, and states are counted down to −12 eV, or −17 for W 5d, Ge 4s and Ge 4p. A shell may have gaps between its marks, so its centre is a mean and needn't be a level. Weight in a distant band can pull a mark far out, and the centre too.", "The shares of the highest filled and the lowest empty state are means over any states that are degenerate with them. Those within 0.3 eV can differ, since a flatter band nearby can outweigh that state.", "The rest of the states lies in shells that aren't named, such as most elements' outer s, or in no orbital, as between the atoms. Most metals' empty p shells aren't projected on, so their neighbours' counts and shares take in part of that weight.", "These states are calculated without spin–orbit coupling, which would split W 5d.", "The remaining notes are on the crystal's structure and ground state.", "r²SCAN puts the magnetic metals Cr, Fe and Co too low in energy beside many of their compounds, so one that has been made can seem unstable, most of all where that element is among its competing phases.", "In an intermetallic compound, boride, carbide or silicide of a transition metal, the gap in r²SCAN can be too wide as well as too narrow."], "structure": {"cell": {"a": 5.589}, "sites": [["W", "4a", 0, 0, 0], ["Fe", "4c", 0.25, 0.25, 0.25], ["Ge", "4b", 0.5, 0.5, 0.5]], "relaxed_in": "r²SCAN", "starting_structure": "a calculated one from the Open Quantum Materials Database"}, "values": {"filled_shells": {"W 5d": {"electrons_per_atom": 4.9, "centre_eV": -2.57, "lower_mark_eV": -5.6, "upper_mark_eV": -1.0}, "Fe 3d": {"electrons_per_atom": 7.0, "centre_eV": -1.81, "lower_mark_eV": -3.9, "upper_mark_eV": -0.5}, "Ge 4s": {"electrons_per_atom": 1.3, "centre_eV": -9.4, "lower_mark_eV": -10.5, "upper_mark_eV": -5.6}, "Ge 4p": {"electrons_per_atom": 3.1, "centre_eV": -3.58, "lower_mark_eV": -5.7, "upper_mark_eV": -1.0}}, "shares_within_0.3_eV_of_the_valence_band_top_percent": {"Fe 3d": 67, "W 5d": 17, "Ge 4p": 10, "the rest": 6}, "shares_within_0.3_eV_of_the_conduction_band_bottom_percent": {"W 5d": 88, "Ge 4p": 6, "Fe 3d": 4, "the rest": 2}, "shares_of_the_highest_filled_state_percent": {"Fe 3d": 71, "W 5d": 17, "Ge 4p": 6, "the rest": 7}, "shares_of_the_lowest_empty_state_percent": {"W 5d": 99, "the rest": 1}}, "ground_state": {"method": "r²SCAN", "program": "our DFT code", "energy_above_hull_meV_per_atom": 75, "magnetic_order": "none"}, "run_times": {"this_property": ["Our DFT code, r²SCAN single point with density of states (3 atoms, 9×9×9 k-mesh, 17×17×17 k-mesh for the density of states): 10 s on 4 vCPUs (AMD EPYC)."]}}